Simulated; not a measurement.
{"formula": "Al8SbAs7", "space_group": "F-43m", "property": "surface energy and band edges", "of": {"face": "(3 1 1)", "terminations": ["half a plane of Al, with SbAs3 at 1.21 Å beneath it as cut", "half a plane of Al, with 3 Al at 0.12 Å beneath it as cut"]}, "method": {"name": "r²SCAN on a slab", "program": "dft"}, "notes": ["The cut leaves half of one plane on each side, and a face that ends in a whole plane can have very different values.", "The cut breaks 8.7 Al–As (2.46 to 2.49 Å) and 2.3 Al–Sb (2.59 Å) bonds per nm², for the two new faces together.", "The slab's two sides differ, so its energy and stress are their means, and any pair of numbers is in the order of the terminations.", "The slab is bare and stoichiometric. A learned potential (PET-OMat) chose its cut.", "The values leave out spin–orbit coupling.", "The remaining notes are on the crystal's structure and ground state.", "The gap in r²SCAN is typically 20 to 30% too narrow, by our tests.", "With spin–orbit coupling a gap in r²SCAN is usually too narrow, so it needn't be nearer the real one than the gap without."], "caution": "Some of these results are doubtful; see the notes after them.", "values": {"mean_surface_energy_J_per_m2": null, "ionisation_energy_eV": null, "electron_affinity_eV": null}, "structure": {"cell": {"a": 11.485}, "sites": [["Al", "16e", 0.13, 0.13, 0.13], ["Al", "16e", 0.6246, 0.6246, 0.6246], ["Sb", "4a", 0, 0, 0], ["As", "4b", 0.5, 0.5, 0.5], ["As", "24g", 0.5004, 0.25, 0.25]], "relaxed_in": "r²SCAN", "starting_structure": "an ordered model of a disordered alloy, made by putting other elements into a structure from the Materials Project or the Crystallography Open Database and relaxing it with the learned potential PET-OMat", "slab": {"atoms": 160, "thickness_A": 17.3, "surface_cell": {"a": 14.07, "b": 16.24, "gamma": 73.2}}}, "ground_state": {"method": "r²SCAN", "program": "dft", "energy_above_hull_meV_per_atom": 20, "magnetic_order": "none"}, "notes_on_the_results": {"notes": ["As cut, the slab has an electric field inside, from a polar cut or from charge that passes between its sides, and it wasn't relaxed. Another termination of this face needn't have one. Such a field tilts a slab's levels, and makes its energy depend on its thickness. So its figures are unreliable, and none is given as a value."], "on_the_method": {"known_error": "None applies, since it gives no value."}}, "run_times": {"this_property": ["The learned potential PET-OMat, first guess at the structure, which DFT may not use (16 atoms): 8 s on 4 vCPUs (AMD EPYC).", "The learned potential PET-OMat, screening and relaxations of candidate slabs, 4 runs (at most 128 atoms): from 61 s (1 face) to 4.2 min (7 faces) on 16 vCPUs, summing to 8.9 min.", "r²SCAN single point, 20 runs: from 14 s (48 atoms, 9 k-points, cell with vacuum) to 8.8 min (160 atoms, 16 k-points, cell with vacuum) on 16 vCPUs (AMD EPYC), summing to 39 min.", "r²SCAN single point, 4 runs: from 14 s (16 atoms, 36 k-points) to 36 s (16 atoms, 90 k-points) on 4 vCPUs (AMD EPYC), summing to 93 s.", "r²SCAN relaxation in a fixed cell, 4 runs (4 k-points, cell with vacuum): from 19 s (32 atoms, 6 steps) to 49 s (80 atoms, 5 steps) on 16 vCPUs (AMD EPYC), summing to 2.0 min.", "r²SCAN single point with band energies, 2 runs (cell with vacuum): 46 s (48 atoms, 9 k-points, bands at 16 k-points) and 1.7 min (80 atoms, 6 k-points, bands at 14 k-points) on 16 vCPUs (AMD EPYC).", "r²SCAN single point with band energies, 2 runs (16 atoms, bands at 1 k-point): 8 s (3×3×3 k-mesh) and 12 s (4×4×4 k-mesh) on 4 vCPUs (AMD EPYC).", "HSE06 single point (16 atoms, 4×4×4 k-mesh): 20 s on 16 vCPUs (AMD EPYC).", "HSE06 single point, 2 runs (4 k-points, cell with vacuum): 3.5 min (32 atoms) and 17 min (48 atoms) on 16 vCPUs (AMD EPYC).", "Together these used 20 vCPU-hours.", "These runs were for 6 cuts of its faces together."]}}